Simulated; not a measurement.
{"material": "Nb(110) on Ta₃N₅(110) (pseudobrookite structure)", "family": "metal films on ceramics with which they would react", "design": {"metal": "Nb(110)", "substrate": "Ta3N5(110)"}, "interface": "Nb(110) on Ta₃N₅(110) (pseudobrookite structure)", "metal_structure": "bcc", "model": "A clean film on a clean face, at 0 K. It is strained to a common cell with at least six of its atoms to a layer, and never to a smaller one or a multiple of that, even where the two lattices match, so it usually meets the face at many different sites. The work of adhesion is the work to part them, or twice the metal's surface energy if that is less. The contact angle follows from it by the Young–Dupré equation.", "method": "r²SCAN+rVV10 with PAW at 450 eV, in the DFT code. The learned potential PET-MAD searched for the face's reconstruction and the film's placing, and DFT relaxed the lowest that it found, with the ceramic's lower half held and the film's outer layers rigid. There is no dipole correction. Each material's crystal and surface energy, and an insulator's band edges, were calculated once beforehand, and aren't among this design's timed runs.", "check_against_measurements": {"summary": "This method failed its check. On 45 pairs that would react, changes in the work of adhesion were 1.3 J/m² from those of liquid drops, mostly read at second hand, where 0.45 was allowed and predicting none gives 0.94. Under half of the large changes had the right sign. The drops' works were divided by 0.78, for temperature. A real drop lies on the products of its reaction, while this film lies on the unreacted crystal. The angle was not scored, and the height and any barrier are unchecked.", "properties": {}}, "warnings": ["A barrier below about 1 eV may be no barrier at all, since r²SCAN's Fermi level stops near its own conduction edge, which lies up to 0.8 eV below HSE06's."], "work_of_adhesion_J_per_m2": 2.93, "work_to_part_J_per_m2": 2.93, "work_to_part_before_sides_relax_J_per_m2": 4.92, "work_to_part_by_PET_MAD_J_per_m2": 2.5, "given_back_as_sides_relax_J_per_m2": {"film": 0.36, "ceramic": 1.63}, "contact_angle_degrees": 80, "metal_surface_energy_J_per_m2": 2.48, "ceramic_surface_energy_mean_of_both_faces_J_per_m2": 1.48, "first_layer_above_highest_ceramic_atom_angstrom": 1.32, "first_layer_to_nearest_ceramic_atom": {"Nb–N": {"least_angstrom": 2.09, "mean_angstrom": 2.21, "film_atoms": 14, "film_atoms_near_the_least": 14, "near_means_within_angstrom": 0.35}, "Nb–Ta": {"least_angstrom": 2.63, "mean_angstrom": 2.95, "film_atoms": 14, "film_atoms_near_the_least": 6, "near_means_within_angstrom": 0.35}}, "in_the_top_angstrom_of_a_cell_of_the_bare_face": "5 N and 3 Ta", "area_angstrom2": 112.4, "film_principal_strains": [0.0694, -0.0221], "angle_as_laid_between_film_shortest_in_plane_bond_and_face_shortest_repeat_degrees": 15.0, "k_mesh": [3, 3, 1], "electron_barrier_with_HSE06_edges_eV": 0.24, "ceramic_HSE06_gap_on_its_mesh_eV": 2.29, "barrier_range_over_the_middle_atoms_eV": 0.31, "barrier_definition": "The bulk's HSE06 conduction edge, lined up on the electrostatic potential at the slab's middle atoms, less the slab's r²SCAN+rVV10 Fermi level. The range is the span of those atoms' line-ups. That span is between single sites of a thin, relaxed slab, and isn't the mean's error. In 173 test designs the innermost atoms alone moved the mean by at most about 0.25 eV.", "bulk_HSE06_and_r2SCAN_edges_seconds_on_16_CPUs": 50, "crystals": ["Ta₃N₅ is indexed in Cmcm, with a = 3.869 Å, b = 10.242 Å, c = 10.269 Å, as DFT relaxed it. It started from the Crystallography Open Database's entry 1005006, which PET-MAD relaxed first."], "structure_relaxed_by_PET_MAD": {"cell_angstrom": [[0.0, -10.948, 0.0], [10.269, -5.474, 0.0], [0.0, 0.0, 29.046]], "elements": ["N", "N", "N", "N", "N", "N", "Ta", "Ta", "Ta", "Ta", "Ta", "Ta", "N", "N", "N", "N", "N", "N", "N", "N", "Ta", "Ta", "Ta", "Ta", "Ta", "Ta", "N", "N", "N", "N", "N", "N", "N", "N", "N", "N", "N", "N", "Ta", "Ta", "Ta", "Ta", "Ta", "Ta", "N", "N", "N", "N", "N", "N", "N", "N", "Ta", "Ta", "Ta", "Ta", "Ta", "Ta", "N", "N", "N", "N", "N", "N", "N", "N", "N", "N", "N", "N", "Ta", "Ta", "Ta", "Ta", "Ta", "Ta", "N", "N", "N", "N", "N", "N", "N", "N", "Ta", "Ta", "Ta", "Ta", "Ta", "Ta", "N", "N", "N", "N", "N", "N", "Nb", "Nb", "Nb", "Nb", "Nb", "Nb", "Nb", "Nb", "Nb", "Nb", "Nb", "Nb", "Nb", "Nb", "Nb", "Nb", "Nb", "Nb", "Nb", "Nb", "Nb", "Nb", "Nb", "Nb", "Nb", "Nb", "Nb", "Nb", "Nb", "Nb", "Nb", "Nb", "Nb", "Nb", "Nb", "Nb", "Nb", "Nb", "Nb", "Nb", "Nb", "Nb", "Nb", "Nb", "Nb", "Nb", "Nb", "Nb", "Nb", "Nb", "Nb", "Nb", "Nb", "Nb", "Nb", "Nb"], "positions_angstrom": [[9.493, -10.912, 5.5], [9.493, -5.438, 5.5], [5.909, -10.912, 5.501], [5.909, -5.437, 5.501], [2.567, -6.123, 5.829], [2.567, -11.597, 5.829], [7.702, -6.27, 6.057], [7.702, -11.744, 6.057], [4.515, -6.806, 6.212], [4.515, -12.28, 6.212], [0.618, -6.806, 6.213], [0.618, -1.332, 6.213], [9.014, -7.831, 6.431], [9.014, -13.305, 6.431], [6.388, -7.834, 6.414], [6.388, -13.308, 6.414], [1.207, -8.743, 6.679], [1.207, -3.269, 6.679], [3.927, -8.741, 6.684], [3.927, -3.267, 6.684], [5.742, -9.497, 7.017], [5.742, -4.023, 7.017], [9.66, -9.499, 7.02], [9.66, -14.973, 7.02], [2.567, -10.09, 7.236], [2.567, -4.616, 7.236], [7.701, -10.597, 7.558], [7.701, -5.123, 7.558], [0.718, -5.792, 7.774], [0.718, -11.266, 7.774], [4.414, -5.794, 7.775], [4.414, -11.268, 7.775], [9.506, -9.363, 9.109], [9.506, -14.838, 9.109], [5.898, -9.363, 9.109], [5.898, -3.889, 9.109], [2.567, -10.056, 9.326], [2.567, -4.581, 9.326], [7.701, -10.419, 9.588], [7.701, -4.945, 9.588], [4.518, -5.569, 9.769], [4.518, -11.044, 9.769], [0.617, -5.569, 9.769], [0.617, -11.044, 9.769], [9.046, -6.397, 10.082], [9.046, -11.871, 10.082], [6.357, -6.397, 10.082], [6.357, -11.871, 10.082], [1.222, -7.285, 10.36], [1.23, -1.852, 10.417], [3.922, -7.308, 10.349], [3.922, -12.806, 10.428], [5.76, -8.137, 10.664], [5.775, -13.615, 10.672], [9.671, -8.143, 10.659], [9.613, -13.63, 10.682], [2.537, -8.714, 10.807], [2.579, -3.327, 10.915], [7.656, -9.129, 11.178], [7.74, -14.571, 11.214], [0.73, -9.707, 11.302], [0.776, -4.39, 11.43], [4.344, -9.841, 11.393], [4.417, -4.373, 11.462], [9.552, -8.02, 12.689], [9.613, -13.302, 12.824], [5.746, -7.9, 12.739], [5.9, -13.362, 12.741], [2.567, -8.449, 12.854], [2.582, -3.296, 13.059], [7.632, -8.843, 13.21], [7.768, -14.237, 13.338], [4.404, -9.474, 13.349], [4.554, -3.886, 13.427], [0.734, -9.41, 13.355], [0.609, -3.96, 13.406], [8.941, -10.089, 14.277], [9.196, -4.617, 14.239], [6.28, -10.142, 14.068], [6.481, -4.653, 14.14], [1.205, -5.637, 14.738], [1.236, -11.322, 13.405], [4.035, -5.546, 14.708], [3.773, -10.939, 14.814], [5.857, -6.522, 14.207], [5.539, -12.003, 14.187], [9.69, -6.569, 14.17], [9.63, -11.919, 14.322], [2.708, -7.06, 14.36], [2.435, -1.615, 14.259], [7.758, -7.265, 14.478], [7.603, -12.852, 14.842], [1.174, -8.535, 15.16], [0.715, -2.6, 15.015], [4.254, -8.29, 15.116], [4.495, -2.61, 15.214], [11.319, -20.581, 16.471], [10.785, -17.801, 16.724], [9.914, -15.151, 16.303], [8.822, -12.614, 16.754], [8.365, -20.789, 16.39], [14.92, -23.334, 16.63], [14.195, -20.592, 16.481], [13.73, -17.682, 16.696], [12.938, -15.002, 16.398], [11.681, -23.357, 16.676], [7.71, -17.973, 16.552], [17.201, -20.848, 16.336], [16.429, -18.185, 16.692], [15.76, -26.15, 16.231], [10.144, -21.964, 18.912], [9.448, -19.277, 18.834], [8.788, -16.55, 18.856], [7.97, -13.904, 18.914], [7.253, -11.038, 18.862], [13.819, -24.699, 18.844], [13.086, -21.98, 18.89], [12.412, -19.254, 18.892], [11.774, -16.428, 18.923], [10.88, -13.821, 18.942], [16.774, -24.762, 18.812], [16.118, -22.023, 18.871], [15.328, -19.352, 18.954], [14.687, -16.47, 18.877], [11.302, -20.632, 21.216], [10.568, -17.894, 21.216], [9.835, -15.157, 21.216], [9.102, -12.42, 21.216], [8.368, -20.632, 21.216], [14.97, -23.369, 21.216], [14.236, -20.632, 21.216], [13.502, -17.894, 21.216], [12.769, -15.157, 21.216], [12.036, -23.369, 21.216], [7.634, -17.894, 21.216], [17.17, -20.632, 21.216], [16.437, -17.894, 21.216], [15.703, -26.106, 21.216], [10.202, -22.0, 23.546], [9.468, -19.263, 23.546], [8.735, -16.526, 23.546], [8.001, -13.789, 23.546], [7.268, -11.052, 23.546], [13.869, -24.737, 23.546], [13.136, -22.0, 23.546], [12.402, -19.263, 23.546], [11.669, -16.526, 23.546], [10.935, -13.789, 23.546], [16.803, -24.737, 23.546], [16.07, -22.0, 23.546], [15.336, -19.263, 23.546], [14.603, -16.526, 23.546]]}, "structure_relaxed_by_DFT": {"cell_angstrom": [[0.0, -10.948, 0.0], [10.269, -5.474, 0.0], [0.0, 0.0, 29.046]], "elements": ["N", "N", "N", "N", "N", "N", "Ta", "Ta", "Ta", "Ta", "Ta", "Ta", "N", "N", "N", "N", "N", "N", "N", "N", "Ta", "Ta", "Ta", "Ta", "Ta", "Ta", "N", "N", "N", "N", "N", "N", "N", "N", "N", "N", "N", "N", "Ta", "Ta", "Ta", "Ta", "Ta", "Ta", "N", "N", "N", "N", "N", "N", "N", "N", "Ta", "Ta", "Ta", "Ta", "Ta", "Ta", "N", "N", "N", "N", "N", "N", "N", "N", "N", "N", "N", "N", "Ta", "Ta", "Ta", "Ta", "Ta", "Ta", "N", "N", "N", "N", "N", "N", "N", "N", "Ta", "Ta", "Ta", "Ta", "Ta", "Ta", "N", "N", "N", "N", "N", "N", "Nb", "Nb", "Nb", "Nb", "Nb", "Nb", "Nb", "Nb", "Nb", "Nb", "Nb", "Nb", "Nb", "Nb", "Nb", "Nb", "Nb", "Nb", "Nb", "Nb", "Nb", "Nb", "Nb", "Nb", "Nb", "Nb", "Nb", "Nb", "Nb", "Nb", "Nb", "Nb", "Nb", "Nb", "Nb", "Nb", "Nb", "Nb", "Nb", "Nb", "Nb", "Nb", "Nb", "Nb", "Nb", "Nb", "Nb", "Nb", "Nb", "Nb", "Nb", "Nb", "Nb", "Nb", "Nb", "Nb"], "positions_angstrom": [[9.493, -10.912, 5.5], [9.493, -5.438, 5.5], [5.909, -10.912, 5.501], [5.909, -5.437, 5.501], [2.567, -6.123, 5.829], [2.567, -11.597, 5.829], [7.702, -6.27, 6.057], [7.702, -11.744, 6.057], [4.515, -6.806, 6.212], [4.515, -12.28, 6.212], [0.618, -6.806, 6.213], [0.618, -1.332, 6.213], [9.014, -7.831, 6.431], [9.014, -13.305, 6.431], [6.388, -7.834, 6.414], [6.388, -13.308, 6.414], [1.207, -8.743, 6.679], [1.207, -3.269, 6.679], [3.927, -8.741, 6.684], [3.927, -3.267, 6.684], [5.742, -9.497, 7.017], [5.742, -4.023, 7.017], [9.66, -9.499, 7.02], [9.66, -14.973, 7.02], [2.567, -10.09, 7.236], [2.567, -4.616, 7.236], [7.701, -10.597, 7.558], [7.701, -5.123, 7.558], [0.718, -5.792, 7.774], [0.718, -11.266, 7.774], [4.414, -5.794, 7.775], [4.414, -11.268, 7.775], [9.506, -9.363, 9.109], [9.506, -14.838, 9.109], [5.898, -9.363, 9.109], [5.898, -3.889, 9.109], [2.567, -10.056, 9.326], [2.567, -4.581, 9.326], [7.701, -10.419, 9.588], [7.701, -4.945, 9.588], [4.518, -5.569, 9.769], [4.518, -11.044, 9.769], [0.617, -5.569, 9.769], [0.617, -11.044, 9.769], [9.046, -6.397, 10.082], [9.046, -11.871, 10.082], [6.357, -6.397, 10.082], [6.357, -11.871, 10.082], [1.221, -7.299, 10.326], [1.238, -1.843, 10.404], [3.917, -7.311, 10.326], [3.924, -12.801, 10.424], [5.748, -8.135, 10.676], [5.779, -13.607, 10.694], [9.677, -8.133, 10.667], [9.622, -13.622, 10.704], [2.54, -8.695, 10.833], [2.584, -3.306, 10.918], [7.663, -9.12, 11.147], [7.735, -14.572, 11.167], [0.73, -9.731, 11.305], [0.769, -4.375, 11.388], [4.358, -9.837, 11.365], [4.409, -4.367, 11.43], [9.529, -8.04, 12.671], [9.616, -13.333, 12.812], [5.743, -7.934, 12.721], [5.904, -13.396, 12.746], [2.577, -8.455, 12.847], [2.56, -3.357, 13.031], [7.629, -8.91, 13.199], [7.776, -14.252, 13.336], [4.407, -9.472, 13.356], [4.54, -3.909, 13.433], [0.738, -9.426, 13.351], [0.574, -3.995, 13.401], [8.934, -10.16, 14.215], [9.178, -4.668, 14.18], [6.28, -10.225, 13.987], [6.477, -4.718, 14.031], [1.224, -5.639, 14.708], [1.244, -11.349, 13.412], [4.058, -5.584, 14.671], [3.756, -10.994, 14.707], [5.859, -6.561, 14.205], [5.512, -12.036, 14.205], [9.669, -6.598, 14.127], [9.696, -11.961, 14.356], [2.714, -7.081, 14.385], [2.423, -1.673, 14.248], [7.756, -7.331, 14.443], [7.57, -13.022, 14.93], [1.137, -8.505, 15.13], [0.681, -2.663, 14.985], [4.29, -8.33, 15.088], [4.442, -2.666, 15.196], [11.396, -20.562, 16.484], [10.812, -17.746, 16.659], [9.894, -15.152, 16.307], [8.818, -12.647, 16.743], [8.382, -20.775, 16.42], [14.895, -23.382, 16.634], [14.168, -20.633, 16.5], [13.734, -17.715, 16.675], [12.962, -15.018, 16.302], [11.688, -23.388, 16.69], [7.706, -17.946, 16.532], [17.193, -20.805, 16.293], [16.396, -18.194, 16.713], [15.81, -26.159, 16.279], [10.165, -21.955, 18.855], [9.452, -19.239, 18.764], [8.765, -16.528, 18.777], [7.976, -13.903, 18.898], [7.252, -11.018, 18.805], [13.871, -24.709, 18.798], [13.094, -21.965, 18.854], [12.389, -19.216, 18.867], [11.753, -16.402, 18.846], [10.919, -13.819, 18.884], [16.802, -24.718, 18.767], [16.1, -22.006, 18.809], [15.281, -19.338, 18.933], [14.665, -16.451, 18.817], [11.292, -20.613, 21.123], [10.559, -17.875, 21.123], [9.825, -15.138, 21.123], [9.092, -12.401, 21.123], [8.358, -20.613, 21.123], [14.96, -23.35, 21.123], [14.226, -20.613, 21.123], [13.493, -17.875, 21.123], [12.759, -15.138, 21.123], [12.026, -23.35, 21.123], [7.625, -17.875, 21.123], [17.16, -20.613, 21.123], [16.427, -17.875, 21.123], [15.693, -26.087, 21.123], [10.192, -21.981, 23.453], [9.458, -19.244, 23.453], [8.725, -16.507, 23.453], [7.991, -13.77, 23.453], [7.258, -11.033, 23.453], [13.859, -24.718, 23.453], [13.126, -21.981, 23.453], [12.392, -19.244, 23.453], [11.659, -16.507, 23.453], [10.925, -13.77, 23.453], [16.794, -24.718, 23.453], [16.06, -21.981, 23.453], [15.326, -19.244, 23.453], [14.593, -16.507, 23.453]]}, "notes_on_the_results": {"warnings": ["The ceramic's top, from which the height is taken, is at its highest N, and 0.22 Å above the bare face's. Of the atoms in its outer 1 Å, 11 of 14 N have risen by 0.11 to 0.63 Å, 1 of 6 Ta has risen by 0.11 Å, 2 of 14 N have sunk by 0.20 to 0.67 Å and 2 of 6 Ta have sunk by 0.12 to 0.18 Å. The rest have kept their heights within 0.1 Å.", "By PET-MAD's energies of known phases, these two would react, by 0.35 eV an atom. This is their contact before any new phase has grown."]}, "run_times": ["search of a film's placings with PET-MAD (152 atoms): 349 s on 16 vCPUs (AMD EPYC).", "r²SCAN+rVV10 relaxation of a slab, 6 runs (56 to 152 atoms): 69 to 1,582 s each on 16 vCPUs (AMD EPYC, Intel Xeon).", "r²SCAN+rVV10 levels of a slab (152 atoms): 155 s on 16 vCPUs (AMD EPYC)."]}